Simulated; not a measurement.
{"series": "Impurities in place of the oxide's cation in the middle of the oxide, in a stack of amorphous ZrO₂ between TiN(001) electrodes with 5.2 more O per nm², by the element", "what_changes": "the element", "about": "These values are gathered from the members' own records, and the series may have further members that aren't given here. A pair of members is compared in the methods that have both. The methods disagree on it if two put it in opposite orders, each by more than any stated margin, and it's otherwise too close to tell if one is within that margin. Signs are counted likewise. A percentage is null where the mean size is within the margin. Agreement between methods doesn't show that they're right.", "quantities": [{"quantity": "the formation energy at the electrode's Fermi level, with atoms from their elements, in eV", "methods_and_checks": ["Plane-wave PAW DFT, with waves that fade out about a cutoff of 510 eV and end at 561, a shifted 2×2×1 k-mesh and 0.2 eV of Gaussian smearing, extrapolated to none. The meta-GGA r²SCAN relaxed all the atoms, and so did the screened hybrid HSE06 for a defect that was put over 3.5 Å into the oxide. The other values, with the meta-GGA LAK's and the GGA PBEsol's, are single points on r²SCAN's structures. Each functional's last run had a search for lower electronic states, and a free spin unless a note says otherwise. A hybrid gives the oxide the widest gap of these, and is the least suited to the metal. Against 10 measured barriers for electrons, in stacks with stoichiometric interfaces, HSE06 was 1.34 eV off on average (42% of their size), mostly too low. That failed our check, as it did no better between like cases than predicting no change. Against 8 measured barriers for electrons, in stacks with oxidised interfaces, HSE06 was 0.80 eV off on average (25% of their size), mostly too low. That failed our check, as it did no better between like cases than predicting no change. A defect's shift of the barrier had the measured sign in 9 of 9 cases in HSE06, as a median over sites, though 7 of those medians were under 0.1 eV. No formation energy or size of a shift was checked. The cell is neutral, so any charge on the defect comes from the electrodes, whose Fermi level sets it. Every value is for this cell's 8.6 × 10¹³ defects per cm², with no correction to a lone defect. Inside the oxide that density favours smaller charges, lowers a positive defect's levels and raises a negative one's. No value has vibrations or temperature. The site lies 8.9 Å from the electrode's outer plane at interface 1, in the amorphous ZrO₂, where Zr135 had six O."], "members": [{"member": "Al", "note": "Its charge state is −1 in HSE06, LAK and r²SCAN. In r²SCAN the bonding also changed over 5 Å from the defect (O146–Zr238), which is particular to this model, and the bands' shifts include that dipole.", "HSE06": 1.77, "LAK": 2.03, "r²SCAN": 2.01}, {"member": "La", "note": "Its charge state is −1 in HSE06, LAK and r²SCAN. In HSE06 and r²SCAN the bonding also changed over 5 Å from the defect (10 bonds), which is particular to this model, and the bands' shifts include that dipole. Atoms there moved by up to 1.1 Å, so in another cell the energy could differ by half an eV or more. ", "HSE06": 0.43, "LAK": 0.66, "r²SCAN": 0.49}], "agreement": {"margin": 0.05, "all methods": {"on_each_member's_sign": {"agree": 2, "disagree": 0}, "on_each_pair's_order": {"agree": 1, "disagree": 0}}, "LAK against HSE06": {"on_each_member's_sign": {"agree": 2, "disagree": 0}, "on_each_pair's_order": {"agree": 1, "disagree": 0}, "mean_difference": 0.245, "mean_absolute_difference_as_percent_of_the_mean_size": 22.3, "mean_absolute_difference_in_changes_between_members_as_percent_of_their_mean_size": 2.2}, "r²SCAN against HSE06": {"on_each_member's_sign": {"agree": 2, "disagree": 0}, "on_each_pair's_order": {"agree": 1, "disagree": 0}, "mean_difference": 0.15, "mean_absolute_difference_as_percent_of_the_mean_size": 13.6, "mean_absolute_difference_in_changes_between_members_as_percent_of_their_mean_size": 13.4}}}]}